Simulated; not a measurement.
{"formula": "HfMnSb", "space_group": "Pnma", "property": "altermagnetism and spin splitting", "method": {"name": "r²SCAN", "program": "The DFT code and BoltzTraP2 26.3.1", "known_error": "Its classing of a given order agreed with a second analysis for all 137 antiferromagnets in our tests, and r²SCAN overstated the largest splitting by 40% in the one metal that we set against photoemission (Yang et al., arXiv:2405.12575)."}, "notes": ["These values belong to the calculated collinear order, which may well not be the real one, and another order would have others.", "The remaining notes are on the crystal's structure and ground state.", "r²SCAN can give a metal moments that are too large, or that the real one lacks, and can choose the wrong order.", "r²SCAN's large moments on Mn made several metals' volumes over 5% too large in our tests."], "values": {"is_altermagnet": true, "largest_spin_moment_within_a_sphere_μB": 3.37, "wave_type": "d", "mean_splitting_in_the_top_1_eV_of_filled_states_eV": 0.058, "mean_splitting_in_the_bottom_1_eV_of_empty_states_eV": 0.08, "largest_splitting_in_those_filled_states_eV": 0.36, "largest_spin_polarisation_of_a_current_percent": 8, "is_clearly_below_other_sorts_of_order": null, "best_other_order_less_best_altermagnet_meV_per_magnetic_atom": 24}, "structure": {"cell": {"a": 6.929, "b": 4.008, "c": 8.245}, "sites": [["Hf", "4c", 0.038, 0.25, 0.1674], ["Mn", "4c", 0.1396, 0.25, 0.5601], ["Sb", "4c", 0.262, 0.25, 0.8659]], "relaxed_in": "r²SCAN", "starting_structure": "a guess, made by putting other elements into another crystal's structure, and relaxing or resizing it with learned potentials"}, "ground_state": {"method": "r²SCAN", "program": "dft", "energy_above_hull_meV_per_atom": 44, "magnetic_order": "antiferromagnetic"}, "notes_on_the_results": {"notes": ["In the calculated order, spins are parallel out to 4.01 Å, and opposed in all of the Mn–Mn pairs at 4.67 Å and in all at 4.83 Å. The real crystal's pattern can be another.", "It is an altermagnet, of d-wave type. No translation or inversion takes one spin's atoms to the other's, but a twofold screw rotation does. So the two spins' bands are split, with a sign that changes across two surfaces through Γ. Of the orders that were searched, the best that isn't an altermagnet lies 32 meV per Mn higher. That compares the best order of each sort on the structure and k-points of the search's rougher runs, and so leaves out what each gains by relaxing. An order that alternates from cell to cell is no altermagnet. For each of the 7 distinct ways to double the cell, the one that is most like this order was also run, with no atom moved from this order's own relaxed structure. The lowest of those, which alternates across the (100) planes, lies 24 meV per Mn higher. The energy that is given for the best other order counts the lowest of the doubled cells too.", "The splittings leave out spin–orbit coupling, and are between each band and the same band of the other spin at its k-point. A mean splitting is over a mesh of 1,009 k-points that is skewed to keep off the planes where symmetry allows no splitting. The largest splitting found in the top 1 eV of the filled states is 0.36 eV, between −0.98 and −0.62 eV from the Fermi level, at a point near k = (0.38, 0.12, 0.29). Bands are paired in order of energy, which understates a splitting where they cross. By BoltzTraP2, at 300 K and with one relaxation time for both spins, a current is polarised by up to 8%, one way along [1 0 1] and the other way along [1 0 −1]. Here k is in the reciprocal axes of the conventional cell."]}, "run_times": {"this_property": ["r²SCAN single point with band energies (12 atoms, 360 k-points, bands at 504 k-points, spin-polarised): 43 s on 16 vCPUs (AMD EPYC).", "BoltzTraP2, band interpolation and Boltzmann transport for one spin (12 atoms, 7 bands, 257 irreducible k-points): 3 s on 16 vCPUs (Intel Xeon).", "r²SCAN single point, 8 runs (spin-polarised): from 20 s to 99 s (both of those: 24 atoms, 96 k-points) on 16 vCPUs, summing to 7.8 min.", "Together these used 2.3 vCPU-hours."]}}